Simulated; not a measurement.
{"kind": "a ferroelectric domain wall's energy and its barrier to moving", "material": "HfO₂", "phase": "the polar orthorhombic phase (Pca2₁), with its long axis a, its polar and spacer layers of oxygen stacked along b, and its polar axis c. Its non-polar parent is taken as the cubic fluorite", "condition": "on its own relaxed lattice", "wall": "180° wall on (110), with the tetragonal pattern reversed and the polar layers in register", "domains": "B is A under the operation (a,b,−c) about a cation's site of the cubic fluorite. The tetragonal pattern is the oxygen columns' alternating shift along a.", "route": "As the wall moves, each oxygen stays within its own tetrahedron of cations.", "method": "Plane-wave PAW DFT at 0 K, with no applied field and no zero-point energy, in our DFT code, whose builds are named with the runs below. The main method is r²SCAN+rVV10, on whose forces the structures were relaxed. The periodic cell has 180 sites and two walls, and is 54 Å long. Its first two vectors are the single domain's, and its third was free. The two domains were joined at a plane and relaxed, from 1 start. The learned potential PET-MAD then relaxed 15 shaken or shifted copies of one wall, and DFT tried 1 of the other forms that it found. The step is a climbing elastic band of 13 images, on which one wall moves by 3.62 Å to its next like place, everywhere at once. PET-MAD relaxed 4 starting paths, and DFT 2 of them, with steps that the potential proposed. In r²SCAN+rVV10 and PBEsol that gave a higher route than r²SCAN's, whose band was therefore relaxed again there, and is the one that counts. For those starts and steps, a rough term for long-range electric fields was added to the potential. All that was done again in r²SCAN and PBEsol, each from its own relaxed crystal. The values in LDA and HSE06 are single points on the main method's structures, stretched to each one's own lattice, which tend to agree better than separate relaxations would. Our DFT code's energies are on a 4×3×1 k-mesh through Γ, where the relaxations had it shifted, at a cutoff of 540 eV (510 in HSE06). Its search for lower electronic states was on for each of those points, which were closed shells, without spin. A real wall moves far more easily, by small nuclei and with the help of heat.", "numerical_checks": "In a few early wurtzites and PbTiO₃, VASP's wall energies and barriers on the same structures lay within 3% of these. In 19 walls a search three times as wide changed no energy by over 0.1%, and lowered no barrier by over 3.4 mJ/m² (7%). In short cells of 17 wurtzites and PbTiO₃ the RPA's wall energies lay 3 to 14% over r²SCAN's, and its barriers within 9%. In AgI, CuI and CuBr its energies were 25 to 290% higher, and its barriers up to 41%. In nine fluorites its energies lay within 3%, but for the Pbca wall's, which were about 10 mJ/m² (35 to 71%) lower, and its barriers were up to 54% higher. In longer cells GaN's values moved by under 1%, and the energy and barrier of PbTiO₃'s 90° wall by 1.5 and 11%.", "series": ["Domain walls in HfO₂, on its own relaxed lattice, changing the wall", "The 180° wall on (110), with the tetragonal pattern reversed and the polar layers in register, moving so that each oxygen stays within its own tetrahedron of cations, in crystals of the fluorite family on their own lattices, changing the crystal"], "lab_check": "No measured wall energy, barrier or binding energy was found for HfO₂ or ZrO₂, so these values are unchecked. Of the first twelve 180° walls calculated in Hf₀.₅Zr₀.₅O₂, the main method's lowest is the one that is locally Pbca, which is the one that has been imaged (PMC8814215). That is a weak test, since earlier calculations agree. A preprint's line scans find more La at two of HfO₂'s walls than in the domains (arXiv:2603.15041), and our mark, set beforehand, was that La paired with a vacancy binds by over 0.05 eV at more than half of the walls. It does so at four of the six that were calculated, one of them by only 0.07 eV, and the other two give no binding, since the vacancy hops. That too is weak, as it tests only a sign, and our rule for telling a hop was settled after those runs.", "wall_energy_mJ_per_m2": {"r²SCAN+rVV10": 171.3, "r²SCAN": 184.7, "PBEsol": 165.7, "LDA": 167.5, "HSE06": 200.4}, "barrier_to_one_step_mJ_per_m2": {"r²SCAN+rVV10": 669.7, "r²SCAN": 616.2, "PBEsol": 602.8, "HSE06": 575.2}, "frame": "The wall lies in the xy plane, with the domain A above it and B below, and a step moves it upwards, so that B grows. From the non-polar parent, A's cations are shifted against its anions towards +x, and B's towards −x, and at a 90° wall both towards +z as well. A row is a line of atoms along x.", "in_r²SCAN+rVV10": {"single_domain": {"lattice_Å": {"a": 5.231, "b": 5.018, "c": 5.043}, "change_of_polarisation_as_the_wall_passes_by_Berry_phases_µC_per_cm2": 108.0}, "expansion_across_the_wall_pm": -7, "offset_of_A's_cation_lattice_from_B's_along_x_and_y_pm": [5, 2], "rows_across_the_wall": {"columns": "element, height above the wall (Å), shift along x (Å) from the middle of its four cations in the cubic parent", "rows": ["O -8.1 0.576", "O -8.1 0.000", "O -6.3 0.001", "O -6.3 0.580", "O -4.5 0.591", "O -4.5 -0.001", "O -2.7 -0.010", "O -2.7 0.630", "O -0.9 0.835", "O -0.9 0.011", "O 0.9 -0.011", "O 0.9 -0.835", "O 2.7 -0.630", "O 2.7 0.010", "O 4.5 0.001", "O 4.5 -0.591", "O 6.3 -0.580", "O 6.3 0.000", "O 8.1 0.000", "O 8.1 -0.576"]}, "bonds_and_charges": {"about": "An ion's neighbours are the counter-ions within 1.27 times the mean of its three shortest bonds.", "in_a_domain": {"Hf": {"ions_by_number_of_neighbours": {"7": 4}, "shortest_mean_longest_bond_Å": [2.028, 2.143, 2.227], "least_and_most_Bader_charge": [2.73, 2.73]}, "O": {"least_and_most_Bader_charge": [-1.37, -1.36]}}, "within_2.9_Å_of_the_wall": {"Hf": {"ions_by_number_of_neighbours": {"7": 8}, "shortest_mean_longest_bond_Å": [2.017, 2.143, 2.261], "least_and_most_Bader_charge": [2.72, 2.73]}, "O": {"least_and_most_Bader_charge": [-1.37, -1.35]}}, "the_same_at_the_top_of_the_step": {"Hf": {"ions_by_number_of_neighbours": {"7": 5, "8": 1}, "shortest_mean_longest_bond_Å": [1.994, 2.156, 2.631], "least_and_most_Bader_charge": [2.72, 2.74]}, "O": {"least_and_most_Bader_charge": [-1.38, -1.33]}}}, "step": {"wall's_area_in_the_cell_Å2": 36.6, "images'_energies_meV": [0, 133, 821, 1231, 1527, 1210, 553, 422, 567, 1218, 1528, 1226, 811, 143, 0], "share_of_the_step's_dipole_by_formal_charges": [0.0, 0.05, 0.2, 0.36, 0.43, 0.46, 0.49, 0.5, 0.51, 0.53, 0.57, 0.64, 0.8, 0.94, 1.0], "furthest_move": "O, by 2.08 Å", "order": "The cell's 2 moving rows go one after another.", "field_that_would_tilt_every_image_below_the_start_to_first_order_MV_per_cm": 45.0}}, "in_r²SCAN": {"lattice_Å": {"a": 5.246, "b": 5.03, "c": 5.059}, "change_of_polarisation_as_the_wall_passes_by_Berry_phases_µC_per_cm2": 104.2}, "in_PBEsol": {"lattice_Å": {"a": 5.228, "b": 5.018, "c": 5.042}, "change_of_polarisation_as_the_wall_passes_by_Berry_phases_µC_per_cm2": 108.7}, "band_edges": {"about": "On the k-mesh, with the potentials lined up in the middles of the domains.", "r²SCAN+rVV10": {"gap_of_a_single_domain_eV": 4.993, "gap_of_the_cell_with_walls_eV": 4.967, "shifts_of_its_valence_and_conduction_edges_eV": [-0.02, -0.05]}, "HSE06": {"gap_of_a_single_domain_eV": 6.127, "gap_of_the_cell_with_walls_eV": 6.103, "shifts_of_its_valence_and_conduction_edges_eV": [-0.02, -0.05]}}, "structure_in_r²SCAN+rVV10": {"about": "The atoms within 5.5 Å of the plane where the domains were joined, in Å.", "cell": [[5.043, 0.0, 0.0], [0.0, 7.249, 0.0], [0.0, -1.313, 54.179]], "atoms": ["Hf -0.031 3.541 -4.311", "Hf -0.017 7.294 -4.440", "O 1.806 4.587 -4.648", "O 4.357 5.504 -3.772", "O 1.235 1.879 -4.621", "O 3.757 1.756 -4.705", "Hf 2.472 5.172 -2.744", "Hf 2.500 1.684 -2.895", "O 1.187 3.408 -2.442", "O 3.713 3.387 -2.628", "O 1.862 6.999 -3.419", "O 4.426 7.959 -2.525", "Hf 0.059 0.071 -0.719", "Hf -0.145 3.850 -0.839", "O 2.015 1.078 -1.033", "O 4.715 1.984 -0.072", "O 1.220 5.600 -1.118", "O 3.746 5.647 -1.021", "Hf 2.662 1.710 0.835", "Hf 2.458 5.489 0.714", "O 1.297 -0.039 1.113", "O 3.814 -0.087 1.016", "O 0.502 4.482 1.029", "O 2.846 3.576 0.067", "Hf 0.018 3.876 2.890", "Hf 0.045 0.388 2.739", "O 0.655 5.810 3.415", "O 3.134 4.850 2.520", "O 1.330 2.152 2.438", "O 3.848 2.173 2.623", "Hf 2.534 5.515 4.436", "Hf 2.548 2.020 4.307", "O 1.282 3.681 4.616", "O 3.803 3.804 4.700", "O 0.711 0.974 4.643", "O 3.203 0.056 3.767"]}, "run_times": ["r²SCAN+rVV10 relaxation of the unit cell in our DFT code, with starts or steps proposed by the learned potential PET-MAD, and its Berry phases (12 atoms): 73 s on 8 vCPUs (AMD EPYC).", "r²SCAN+rVV10 relaxations and elastic bands of a clean wall in our DFT code, with starts or steps proposed by the learned potential PET-MAD and a rough term for long-range fields (180 atoms): 17,880 s on 16 vCPUs (AMD EPYC).", "r²SCAN relaxation of the unit cell in our DFT code, with starts or steps proposed by the learned potential PET-MAD, and its Berry phases (12 atoms): 61 s on 8 vCPUs (AMD EPYC).", "r²SCAN relaxations and elastic bands of a clean wall in our DFT code, with starts or steps proposed by the learned potential PET-MAD and a rough term for long-range fields (180 atoms): 24,123 s on 16 vCPUs (AMD EPYC).", "r²SCAN+rVV10 elastic band of a clean wall in our DFT code, with starts or steps proposed by the learned potential PET-MAD and a rough term for long-range fields (180 atoms): 4,051 s on 16 vCPUs (AMD EPYC).", "r²SCAN+rVV10 single points in our DFT code, with a search for lower electronic states (180 atoms): 1,287 s on 16 vCPUs (AMD EPYC).", "LDA relaxation of the unit cell in our DFT code, with starts or steps proposed by the learned potential PET-MAD, and its Berry phases (12 atoms): 55 s on 8 vCPUs (AMD EPYC).", "LDA single points in our DFT code, with a search for lower electronic states (180 atoms): 427 s on 16 vCPUs (AMD EPYC).", "HSE06 relaxation of the unit cell in our DFT code, with starts or steps proposed by the learned potential PET-MAD (12 atoms): 63 s on 8 vCPUs (AMD EPYC).", "HSE06 single points in our DFT code, with a search for lower electronic states (180 atoms): 246 s on one H100.", "r²SCAN single points in our DFT code, with a search for lower electronic states (180 atoms): 1,588 s on 16 vCPUs (AMD EPYC).", "PBEsol relaxation of the unit cell in our DFT code, with starts or steps proposed by the learned potential PET-MAD, and its Berry phases (12 atoms): 63 s on 8 vCPUs (AMD EPYC).", "PBEsol relaxations and elastic bands of a clean wall in our DFT code, with starts or steps proposed by the learned potential PET-MAD and a rough term for long-range fields (180 atoms): 15,659 s on 16 vCPUs (AMD EPYC).", "PBEsol elastic band of a clean wall in our DFT code, with starts or steps proposed by the learned potential PET-MAD and a rough term for long-range fields (180 atoms): 3,299 s on 16 vCPUs (AMD EPYC).", "PBEsol single points in our DFT code, with a search for lower electronic states (180 atoms): 863 s on 16 vCPUs (AMD EPYC 9755)."]}